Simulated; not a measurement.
{"formula": "Sr2ZrSnO6", "space_group": "Fm-3m", "property": "lattice thermal conductivity", "of": {"temperature_K": 300}, "method": {"name": "harmonic phonons by finite displacements in r²SCAN", "program": "Our DFT code for the forces and phonopy 4.13 for the interpolation, with our own scripts for the force constants and sums", "known_error": "In our tests of r²SCAN, 11 of 136 crystals with a measured structure had an imaginary mode, and in 7 crystals whose lowest mode was at 20i to 73i cm⁻¹, VASP's lay within 9 cm⁻¹ of it."}, "notes": ["The values leave out spin–orbit coupling.", "The remaining notes are on the crystal's structure and ground state.", "The gap in r²SCAN is typically 20 to 30% too narrow, by our tests."], "caution": "Some of these results are doubtful; see the notes after them.", "values": {"conductivity_W_per_m_K": null}, "structure": {"cell": {"a": 8.204}, "sites": [["Sr", "8c", 0.25, 0.25, 0.25], ["Zr", "4a", 0, 0, 0], ["Sn", "4b", 0.5, 0.5, 0.5], ["O", "24e", 0.2518, 0, 0]], "relaxed_in": "r²SCAN", "starting_structure": "a calculated one from the Materials Project"}, "ground_state": {"method": "r²SCAN", "program": "our DFT code", "energy_above_hull_meV_per_atom": 33, "magnetic_order": "none"}, "notes_on_the_results": {"notes": ["No conductivity was calculated, since the Boltzmann equation needs every phonon to be real.", "There are imaginary modes at 7 of the 8 wavevectors that were calculated. The lowest calculated mode is 162i cm⁻¹ at Γ. It has 100% of its kinetic energy on O. O moves furthest. So the crystal would distort at 0 K, unless zero-point motion prevents it. Heat can make such a structure stable, which harmonic phonons can't show.", "The remaining notes are on the crystal's structure and ground state.", "The crystal lies 33 meV per atom above another structure of this formula, one from Alexandria in space group P2_1/c."]}, "run_times": {"this_property": ["Our DFT code, r²SCAN single point, 13 runs: from 10 s (10 atoms, 4×4×4 k-mesh) to 35 s (20 atoms, 32 k-points) on 4 vCPUs (Intel Xeon), summing to 6.1 min.", "Our DFT code, r²SCAN single point, 25 runs (40 atoms, 16 k-points): 8 to 32 s each on 16 vCPUs, summing to 5.4 min.", "Our DFT code, r²SCAN DFPT permittivity and Born charges with their ground state (10 atoms, 4×4×4 k-mesh, further k-points of its own for the field's response): 22 s on 4 vCPUs (Intel Xeon).", "phonopy, phonon spectrum and thermal properties from given force constants (10 atoms): 4 s on 4 vCPUs (AMD EPYC).", "phonopy, phonon density of states from given force constants (10 atoms): 5 s on 4 vCPUs (AMD EPYC).", "Together these used 1.9 vCPU-hours."]}}